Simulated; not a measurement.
{"formula": "IrGa3", "space_group": "Imm2", "property": "plasma frequency and Fermi velocity", "method": {"name": "r²SCAN", "program": "The DFT code and BoltzTraP2 26.3.1", "known_error": "In our tests on 28 metals, its plasma frequencies missed the measured ones by 13% in the median and were mostly too high, most of all in the magnets Fe and FeSn, at 1.7 and 2.6 times the measured."}, "notes": ["BoltzTraP2 interpolated the bands from 3749 irreducible k-points. The sums over the Fermi surface are at 300 K, without spin–orbit coupling. The plasma frequency is Drude's, unscreened. All electrons are taken to have one mean free path λ, which isn't calculated. Correlations that make electrons heavier are left out."], "caution": "The crystal's structure or ground state is in some doubt; see the notes after the results.", "values": {"plasma_frequency_eV": 2.24, "rms_fermi_velocity_1e5_m_per_s": 5.39, "resistivity_times_mean_free_path_1e-16_ohm_m2": 60.4, "lowest_plasma_frequency_eV": 1.6, "highest_plasma_frequency_eV": 2.9, "resistivity_times_mean_free_path_along_best_axis_1e-16_ohm_m2": 46.0, "resistivity_times_mean_free_path_along_worst_axis_1e-16_ohm_m2": 84.7}, "structure": {"cell": {"a": 3.036, "b": 7.087, "c": 5.971}, "sites": [["Ir", "2a", 0, 0, 0], ["Ga", "2b", 0, 0.5, 0.1613], ["Ga", "4d", 0, 0.3178, 0.7837]], "relaxed_in": "r²SCAN", "starting_structure": "a calculated one from the Alexandria database"}, "ground_state": {"method": "r²SCAN", "program": "dft", "energy_above_hull_meV_per_atom": 80, "magnetic_order": "none"}, "notes_on_the_results": {"notes": ["The plasma frequency is 2.90 eV along b, 2.01 along c and 1.60 along a, with a root mean square of 2.24. On their own k-mesh, these sums have 0.11 states per eV and atom at the Fermi level.", "The resistivity times λ is 46.0 × 10⁻¹⁶ Ω m² along b, 62.0 along c and 84.7 along a, with a harmonic mean of 60.4.", "The remaining notes are on the crystal's structure and ground state.", "Another structure of this formula, one built by analogy with a form of IrIn₃, in space group Pnma, lies 73 meV per atom below the crystal.", "Another structure of this formula, one from the Materials Project in space group P4_2/mnm, lies 49 meV per atom below the crystal."]}, "run_times": {"this_property": ["r²SCAN single point with band energies, 5 runs (4 atoms, 800 k-points): from 23 s (bands at 192 k-points) to 38 s (bands at 524 k-points) on 4 vCPUs (Intel Xeon), summing to 2.5 min.", "r²SCAN single point with band energies, 2 runs (4 atoms, 800 k-points): 19 s (bands at 1,319 k-points) and 36 s (bands at 3,749 k-points) on 16 vCPUs (Intel Xeon).", "BoltzTraP2, band interpolation and Boltzmann transport, 3 runs (4 atoms, 2 bands): from 8 s (192 irreducible k-points) to 13 s (1,319 irreducible k-points) on 4 vCPUs (AMD EPYC), summing to 30 s.", "BoltzTraP2, band interpolation and Boltzmann transport (4 atoms, 2 bands, 3,749 irreducible k-points): 36 s on 32 vCPUs (AMD EPYC).", "Together these used 46 vCPU-minutes."]}}